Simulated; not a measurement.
{"formula": "La10Sb3Se7", "space_group": "C2/m", "property": "Mössbauer parameters", "of": {"nucleus": "121Sb"}, "method": {"name": "r²SCAN+rVV10", "program": "dft", "known_error": "In our tests its isomer shifts missed 16 measured ones by 0.5 mm/s on average, and its quadrupole couplings missed 83 measured ones of various elements, three of them Sb's, by 10% in the median."}, "notes": ["The parameters are for atoms at rest. Velocities are for the γ ray of 37.13 keV. The coupling is eQVzz, for the ground level's tabulated quadrupole moment Q of −543 mb (Stone, IAEA, INDC(NDS)-0833, 2021). A site's number counts its element's sites in the structure's order.", "The isomer shift is against InSb, from the density at the nucleus by a straight line that is fitted to the measured shifts of 16 sites. In our tests that line put InSb itself at +0.47 mm/s, and not at zero. How well it ranks similar crystals hasn't been tested.", "Spin–orbit coupling is left out, which can move the gradients at and beside Sb. In our tests it moved some heavy elements' by next to nothing, and Bi's in Bi₂Se₃ by over half."], "caution": "Some of these results are doubtful; see the notes after them.", "structure": {"cell": {"a": 7.627, "b": 22.019, "c": 7.607, "beta": 109.34}, "sites": [["La", "4i", 0.2542, 0, 0.7434], ["La", "8j", 0.2483, 0.3997, 0.7481], ["La", "8j", 0.2486, 0.303, 0.2386], ["Sb", "2a", 0, 0, 0], ["Sb", "4h", 0, 0.2973, 0.5], ["Se", "2d", 0, 0.5, 0.5], ["Se", "4g", 0, 0.2003, 0], ["Se", "4g", 0, 0.4029, 0], ["Se", "4h", 0, 0.0994, 0.5]], "relaxed_in": "r²SCAN+rVV10", "starting_structure": "a guess, made by putting other elements into another crystal's structure, and relaxing or resizing it with learned potentials"}, "values": {"sites": {"Sb1": {"isomer_shift_mm_per_s": 1.15, "quadrupole_coupling_mm_per_s": -0.38, "Vzz_1e21_V_per_m2": 0.86, "asymmetry": 0.42, "Vzz_axis": "towards a neighbouring La"}, "Sb2": {"isomer_shift_mm_per_s": 1.16, "quadrupole_coupling_mm_per_s": -0.26, "Vzz_1e21_V_per_m2": 0.6, "asymmetry": 0.53, "Vzz_axis": "along c"}}, "mean_isomer_shift_mm_per_s": 1.16}, "ground_state": {"method": "r²SCAN+rVV10", "program": "dft", "energy_above_hull_meV_per_atom": 9, "magnetic_order": "none"}, "notes_on_the_results": {"notes": ["At Sb1, a coarser mesh of k-points changes the quadrupole coupling by 0.08 mm/s.", "At Sb2, a coarser mesh of k-points changes the quadrupole coupling by 0.05 mm/s.", "By Löwdin's projections, Sb1's valence shell holds 1.49 s and 3.85 p electrons, of which the p orbital along the axis of Vzz holds 1.29 electrons, and the two across it 1.28 each on average; Sb2's valence shell holds 1.49 s and 3.85 p electrons, of which the p orbital along the axis of Vzz holds 1.29 electrons, and the two across it 1.28 each on average. These counts move charge from anions to cations, so they compare only between sites with like neighbours, and to about 0.03 electron. In our tests an imbalance of under 0.2 electron followed the gradient poorly. In a few test crystals an s electron was worth about −19 mm/s of shift, and a p electron +1."]}, "run_times": {"this_property": ["r²SCAN+rVV10 single point with electric field gradients, 2 runs (20 atoms): 41 s (192 k-points) and 72 s (375 k-points) on 16 vCPUs (AMD EPYC).", "r²SCAN+rVV10 single point (20 atoms, 192 k-points): 58 s on 16 vCPUs (AMD EPYC).", "Together these used 46 vCPU-minutes."]}}